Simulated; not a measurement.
{"material": "amorphous Si₁O₀.₈N₀.₈ on 4H-SiC", "family": "amorphous insulators on GaN and silicon carbide", "design": {"channel": "4H-SiC", "host": "Si", "guest": null, "share": 0.4, "nitrogen": 0.5}, "what": "one periodic stack of amorphous Si₁O₀.₈N₀.₈ and 4H-SiC(0001), with two interfaces", "formula": "C120H24N42O41Si166", "method": "Quenched from the melt with the learned potential PET-MAD, and partly relaxed in r²SCAN with the channel's inner planes held. The barriers use this stack's line-up, HSE06 edges for the channel, and dielectric-dependent PBE0 edges for the vibrating glass. The channel is two mirrored halves, whose backs are capped with hydrogen and face each other across a gap.", "check_against_measurements": {"summary": "Barriers for holes were compared with 18 photoemission values from three groups, mostly of simple oxides on GaN. A change of insulator within one group's values was 0.63 eV off, against 1.03 eV for predicting no change, but among the metal oxides alone it was hardly better than predicting no change. Barriers for electrons failed the same check (1.6 eV off, no better than no change), and oxynitrides, the interface's own dipole and the other properties are unchecked.", "properties": {"barrier for holes": {"bar": "missed, with an error in a change of 0.63 eV, where 0.5 was allowed and predicting no change gives 1.03", "least_change_taken_as_resolved": "0.65 eV"}}, "failed": {"barrier for electrons": "an error in a change of 1.63 eV, against a bar of 0.50 and 1.60 for predicting no change"}}, "known_limit": "Against 12 measured cases on GaN and SiC, ten of this method's conduction edges were within about 0.8 eV, as often high as low. MgO's was about 3 eV too low, and that of an oxide of Al and Ti 1.5 eV too high. So a change in the barrier for electrons between insulators was no better than predicting none.", "caveats": ["By our own rule, a cell is partly crystallised if its cations' strongest Bragg peak is over half a perfect crystal's. Glassy ones have 0.15 to 0.4 of it, and some lie between.", "The hybrid's gaps of these glasses can miss those of real films by about 2 eV either way. Silica's is 9.9 eV against a measured 8.9 (Afanas'ev and Stesmans, 2000), and MgO's barriers on GaN are 2.3 eV for holes and 0.1 for electrons, against a measured 1.2 and 2.8 (Supardan and colleagues, 2019)."], "against_photoemission": "This very pair wasn't compared. In the check's SiO₂ on 4H-SiC, the insulator's conduction edge over the channel's valence edge is 0.13 eV above one group's measured value, and the barrier for holes is 0.88 eV above one group's measured value. Nitrogen moves the valence edge, and this design may miss by another amount.", "quench_ps": 13.8, "partly_crystallised": false, "strongest_bragg_peak_of_the_cations": 0.175, "barriers_ev": {"electrons": 1.666, "holes": 1.625}, "r2scan_gap_at_one_k_point_ev": 1.488, "largest_force_left_ev_angstrom": 0.11, "structure_from_learned_potential": {"lattice_angstrom": [[9.228, 5.328, 0.0], [-9.228, 5.328, 0.0], [0.0, 0.0, 46.347]], "sites_fractional": [["Si", 0.9944, 0.4982, 0.5935], ["Si", 0.1534, 0.8264, 0.5918], ["Si", 0.0036, 0.0058, 0.5883], ["Si", 0.1692, 0.336, 0.5898], ["Si", 0.3401, 0.6735, 0.5945], ["Si", 0.3348, 0.1677, 0.5897], ["Si", 0.4978, 0.5063, 0.5923], ["Si", 0.6741, 0.8462, 0.5892], ["Si", 0.494, 0.0008, 0.5918], ["Si", 0.6645, 0.3321, 0.594], ["Si", 0.8169, 0.6604, 0.5913], ["Si", 0.8331, 0.1741, 0.5897], ["C", 0.167, 0.6653, 0.5803], ["C", 0.3258, 0.9958, 0.5777], ["C", 0.1712, 0.1706, 0.5757], ["C", 0.3337, 0.5063, 0.5784], ["C", 0.5005, 0.8378, 0.5785], ["C", 0.5025, 0.3391, 0.5792], ["C", 0.6606, 0.6709, 0.5773], ["C", 0.8381, 0.0096, 0.5755], ["C", 0.6621, 0.1675, 0.5779], ["C", 0.8296, 0.4982, 0.5783], ["C", 0.991, 0.8302, 0.5777], ["C", 0.0018, 0.3387, 0.5779], ["Si", 0.1669, 0.6658, 0.5381], ["Si", 0.3315, 0.9986, 0.537], ["Si", 0.1677, 0.1672, 0.5359], ["Si", 0.3337, 0.5019, 0.5373], ["Si", 0.4995, 0.834, 0.5372], ["Si", 0.5014, 0.335, 0.5375], ["Si", 0.6657, 0.667, 0.5367], ["Si", 0.8342, 0.0019, 0.5358], ["Si", 0.6655, 0.1669, 0.5371], ["Si", 0.8324, 0.499, 0.5375], ["Si", 0.9984, 0.8323, 0.5369], ["Si", 0.0003, 0.3349, 0.537], ["C", 0.1667, 0.5, 0.5235], ["C", 0.3333, 0.8333, 0.5235], ["C", 0.1667, 1.0, 0.5235], ["C", 0.3333, 0.3333, 0.5235], ["C", 0.5, 0.6667, 0.5235], ["C", 0.5, 0.1667, 0.5235], ["C", 0.6667, 0.5, 0.5235], ["C", 0.8333, 0.8333, 0.5235], ["C", 0.6667, 1.0, 0.5235], ["C", 0.8333, 0.3333, 0.5235], ["C", 0.0, 0.6667, 0.5235], ["C", 0.0, 0.1667, 0.5235], ["Si", 0.1667, 0.5, 0.4826], ["Si", 0.3333, 0.8333, 0.4826], ["Si", 0.1667, 1.0, 0.4826], ["Si", 0.3333, 0.3333, 0.4826], ["Si", 0.5, 0.6667, 0.4826], ["Si", 0.5, 0.1667, 0.4826], ["Si", 0.6667, 0.5, 0.4826], ["Si", 0.8333, 0.8333, 0.4826], ["Si", 0.6667, 1.0, 0.4826], ["Si", 0.8333, 0.3333, 0.4826], ["Si", 0.0, 0.6667, 0.4826], ["Si", 0.0, 0.1667, 0.4826], ["C", 0.1667, 0.6667, 0.469], ["C", 0.3333, 0.0, 0.469], ["C", 0.1667, 0.1667, 0.469], ["C", 0.3333, 0.5, 0.469], ["C", 0.5, 0.8333, 0.469], ["C", 0.5, 0.3333, 0.469], ["C", 0.6667, 0.6667, 0.469], ["C", 0.8333, 0.0, 0.469], ["C", 0.6667, 0.1667, 0.469], ["C", 0.8333, 0.5, 0.469], ["C", 0.0, 0.8333, 0.469], ["C", 0.0, 0.3333, 0.469], ["Si", 0.1667, 0.6667, 0.4283], ["Si", 0.3333, 0.0, 0.4283], ["Si", 0.1667, 0.1667, 0.4283], ["Si", 0.3333, 0.5, 0.4283], ["Si", 0.5, 0.8333, 0.4283], ["Si", 0.5, 0.3333, 0.4283], ["Si", 0.6667, 0.6667, 0.4283], ["Si", 0.8333, 0.0, 0.4283], ["Si", 0.6667, 0.1667, 0.4283], ["Si", 0.8333, 0.5, 0.4283], ["Si", 0.0, 0.8333, 0.4283], ["Si", 0.0, 0.3333, 0.4283], ["C", 1.0, 0.5, 0.4148], ["C", 0.1667, 0.8333, 0.4148], ["C", 0.0, 0.0, 0.4148], ["C", 0.1667, 0.3333, 0.4148], ["C", 0.3333, 0.6667, 0.4148], ["C", 0.3333, 0.1667, 0.4148], ["C", 0.5, 0.5, 0.4148], ["C", 0.6667, 0.8333, 0.4148], ["C", 0.5, 1.0, 0.4148], ["C", 0.6667, 0.3333, 0.4148], ["C", 0.8333, 0.6667, 0.4148], ["C", 0.8333, 0.1667, 0.4148], ["Si", 1.0, 0.5, 0.374], ["Si", 0.1667, 0.8333, 0.374], ["Si", 0.0, 0.0, 0.374], ["Si", 0.1667, 0.3333, 0.374], ["Si", 0.3333, 0.6667, 0.374], ["Si", 0.3333, 0.1667, 0.374], ["Si", 0.5, 0.5, 0.374], ["Si", 0.6667, 0.8333, 0.374], ["Si", 0.5, 1.0, 0.374], ["Si", 0.6667, 0.3333, 0.374], ["Si", 0.8333, 0.6667, 0.374], ["Si", 0.8333, 0.1667, 0.374], ["C", 0.1667, 0.6667, 0.3604], ["C", 0.3333, 0.0, 0.3604], ["C", 0.1667, 0.1667, 0.3604], ["C", 0.3333, 0.5, 0.3604], ["C", 0.5, 0.8333, 0.3604], ["C", 0.5, 0.3333, 0.3604], ["C", 0.6667, 0.6667, 0.3604], ["C", 0.8333, 0.0, 0.3604], ["C", 0.6667, 0.1667, 0.3604], ["C", 0.8333, 0.5, 0.3604], ["C", 0.0, 0.8333, 0.3604], ["C", 0.0, 0.3333, 0.3604], ["H", 0.1667, 0.6667, 0.3373], ["H", 0.3333, 0.0, 0.3373], ["H", 0.1667, 0.1667, 0.3373], ["H", 0.3333, 0.5, 0.3373], ["H", 0.5, 0.8333, 0.3373], ["H", 0.5, 0.3333, 0.3373], ["H", 0.6667, 0.6667, 0.3373], ["H", 0.8333, 0.0, 0.3373], ["H", 0.6667, 0.1667, 0.3373], ["H", 0.8333, 0.5, 0.3373], ["H", 0.0, 0.8333, 0.3373], ["H", 0.0, 0.3333, 0.3373], ["Si", 0.0103, 0.4999, 0.9975], ["Si", 0.1622, 0.833, 0.0015], ["Si", 0.0001, 0.9998, 0.0015], ["Si", 0.1677, 0.3319, 0.0016], ["Si", 0.3423, 0.6713, 0.9976], ["Si", 0.3343, 0.1644, 0.0004], ["Si", 0.5058, 0.5032, 0.0003], ["Si", 0.6755, 0.8418, 1.0], ["Si", 0.4937, 0.998, 0.0009], ["Si", 0.6667, 0.3336, 0.9977], ["Si", 0.8327, 0.6714, 0.9984], ["Si", 0.8325, 0.1687, 0.9999], ["C", 0.1719, 0.6681, 0.0122], ["C", 0.3301, 0.9988, 0.0156], ["C", 0.168, 0.1656, 0.0134], ["C", 0.3369, 0.5023, 0.0131], ["C", 0.5045, 0.8355, 0.0125], ["C", 0.5015, 0.3338, 0.0128], ["C", 0.6691, 0.6706, 0.0137], ["C", 0.8376, 0.005, 0.0147], ["C", 0.6639, 0.1676, 0.0128], ["C", 0.8381, 0.5021, 0.01], ["C", 0.9964, 0.8321, 0.0144], ["C", 0.0009, 0.3344, 0.0139], ["Si", 0.1678, 0.6665, 0.0537], ["Si", 0.3327, 0.9998, 0.0551], ["Si", 0.1668, 0.1662, 0.0546], ["Si", 0.3342, 0.5011, 0.0541], ["Si", 0.5004, 0.8331, 0.0539], ["Si", 0.5005, 0.3332, 0.054], ["Si", 0.6674, 0.6676, 0.0543], ["Si", 0.834, 0.0009, 0.0548], ["Si", 0.6661, 0.1672, 0.0539], ["Si", 0.8346, 0.5003, 0.053], ["Si", 0.9987, 0.8327, 0.0548], ["Si", 0.9998, 0.3338, 0.0543], ["C", 0.1667, 0.5, 0.0678], ["C", 0.3333, 0.8333, 0.0678], ["C", 0.1667, 1.0, 0.0678], ["C", 0.3333, 0.3333, 0.0678], ["C", 0.5, 0.6667, 0.0678], ["C", 0.5, 0.1667, 0.0678], ["C", 0.6667, 0.5, 0.0678], ["C", 0.8333, 0.8333, 0.0678], ["C", 0.6667, 1.0, 0.0678], ["C", 0.8333, 0.3333, 0.0678], ["C", 0.0, 0.6667, 0.0678], ["C", 0.0, 0.1667, 0.0678], ["Si", 0.1667, 0.5, 0.1087], ["Si", 0.3333, 0.8333, 0.1087], ["Si", 0.1667, 1.0, 0.1087], ["Si", 0.3333, 0.3333, 0.1087], ["Si", 0.5, 0.6667, 0.1087], ["Si", 0.5, 0.1667, 0.1087], ["Si", 0.6667, 0.5, 0.1087], ["Si", 0.8333, 0.8333, 0.1087], ["Si", 0.6667, 1.0, 0.1087], ["Si", 0.8333, 0.3333, 0.1087], ["Si", 0.0, 0.6667, 0.1087], ["Si", 0.0, 0.1667, 0.1087], ["C", 0.1667, 0.6667, 0.1223], ["C", 0.3333, 0.0, 0.1223], ["C", 0.1667, 0.1667, 0.1223], ["C", 0.3333, 0.5, 0.1223], ["C", 0.5, 0.8333, 0.1223], ["C", 0.5, 0.3333, 0.1223], ["C", 0.6667, 0.6667, 0.1223], ["C", 0.8333, 0.0, 0.1223], ["C", 0.6667, 0.1667, 0.1223], ["C", 0.8333, 0.5, 0.1223], ["C", 0.0, 0.8333, 0.1223], ["C", 0.0, 0.3333, 0.1223], ["Si", 0.1667, 0.6667, 0.163], ["Si", 0.3333, 0.0, 0.163], ["Si", 0.1667, 0.1667, 0.163], ["Si", 0.3333, 0.5, 0.163], ["Si", 0.5, 0.8333, 0.163], ["Si", 0.5, 0.3333, 0.163], ["Si", 0.6667, 0.6667, 0.163], ["Si", 0.8333, 0.0, 0.163], ["Si", 0.6667, 0.1667, 0.163], ["Si", 0.8333, 0.5, 0.163], ["Si", 0.0, 0.8333, 0.163], ["Si", 0.0, 0.3333, 0.163], ["C", 1.0, 0.5, 0.1764], ["C", 0.1667, 0.8333, 0.1764], ["C", 0.0, 0.0, 0.1764], ["C", 0.1667, 0.3333, 0.1764], ["C", 0.3333, 0.6667, 0.1764], ["C", 0.3333, 0.1667, 0.1764], ["C", 0.5, 0.5, 0.1764], ["C", 0.6667, 0.8333, 0.1764], ["C", 0.5, 1.0, 0.1764], ["C", 0.6667, 0.3333, 0.1764], ["C", 0.8333, 0.6667, 0.1764], ["C", 0.8333, 0.1667, 0.1764], ["Si", 1.0, 0.5, 0.2173], ["Si", 0.1667, 0.8333, 0.2173], ["Si", 0.0, 0.0, 0.2173], ["Si", 0.1667, 0.3333, 0.2173], ["Si", 0.3333, 0.6667, 0.2173], ["Si", 0.3333, 0.1667, 0.2173], ["Si", 0.5, 0.5, 0.2173], ["Si", 0.6667, 0.8333, 0.2173], ["Si", 0.5, 1.0, 0.2173], ["Si", 0.6667, 0.3333, 0.2173], ["Si", 0.8333, 0.6667, 0.2173], ["Si", 0.8333, 0.1667, 0.2173], ["C", 0.1667, 0.6667, 0.2309], ["C", 0.3333, 0.0, 0.2309], ["C", 0.1667, 0.1667, 0.2309], ["C", 0.3333, 0.5, 0.2309], ["C", 0.5, 0.8333, 0.2309], ["C", 0.5, 0.3333, 0.2309], ["C", 0.6667, 0.6667, 0.2309], ["C", 0.8333, 0.0, 0.2309], ["C", 0.6667, 0.1667, 0.2309], ["C", 0.8333, 0.5, 0.2309], ["C", 0.0, 0.8333, 0.2309], ["C", 0.0, 0.3333, 0.2309], ["H", 0.1667, 0.6667, 0.254], ["H", 0.3333, 0.0, 0.254], ["H", 0.1667, 0.1667, 0.254], ["H", 0.3333, 0.5, 0.254], ["H", 0.5, 0.8333, 0.254], ["H", 0.5, 0.3333, 0.254], ["H", 0.6667, 0.6667, 0.254], ["H", 0.8333, 0.0, 0.254], ["H", 0.6667, 0.1667, 0.254], ["H", 0.8333, 0.5, 0.254], ["H", 0.0, 0.8333, 0.254], ["H", 0.0, 0.3333, 0.254], ["N", 0.9591, 0.4885, 0.6317], ["Si", 0.5414, 0.7425, 0.8464], ["N", 0.334, 0.1674, 0.6272], ["Si", 0.9715, 0.7651, 0.7045], ["N", 0.3233, 0.9786, 0.9168], ["N", 0.6537, 0.2971, 0.6326], ["O", 0.5521, 0.3365, 0.7865], ["N", 0.9479, 0.5933, 0.7208], ["Si", 0.7891, 0.1635, 0.9273], ["O", 0.3407, 0.8503, 0.7836], ["O", 0.1733, 0.3866, 0.8133], ["O", 0.3503, 0.9458, 0.7291], ["Si", 0.2613, 0.6946, 0.8705], ["O", 0.6139, 0.0583, 0.9218], ["Si", 0.7044, 0.713, 0.7427], ["Si", 0.1188, 0.211, 0.8088], ["N", 0.9168, 0.2969, 0.7344], ["O", 0.0477, 0.4923, 0.9624], ["N", 0.5121, 0.6058, 0.7338], ["O", 0.8139, 0.3265, 0.9189], ["N", 0.9867, 0.1785, 0.8378], ["N", 0.6327, 0.6585, 0.8287], ["O", 0.1069, 0.7857, 0.6263], ["O", 0.5783, 0.6828, 0.9235], ["O", 0.2436, 0.297, 0.8735], ["Si", 0.4561, 0.2213, 0.8127], ["N", 0.4528, 0.5741, 0.8671], ["Si", 0.4125, 0.8559, 0.6513], ["O", 0.381, 0.7404, 0.8976], ["O", 0.5426, 0.8977, 0.6742], ["N", 0.0295, 0.1522, 0.775], ["Si", 0.879, 0.1708, 0.7061], ["O", 0.6611, 0.3311, 0.9624], ["O", 0.3668, 0.5209, 0.6797], ["O", 0.4948, 0.5255, 0.6278], ["N", 0.0434, 0.1744, 0.7162], ["O", 0.2862, 0.6822, 0.7391], ["Si", 0.8499, 0.3952, 0.7165], ["Si", 0.1785, 0.1465, 0.7037], ["N", 0.3654, 0.292, 0.7145], ["Si", 0.6633, 0.6128, 0.9422], ["O", 0.9245, 0.4004, 0.8315], ["N", 0.8919, 0.6454, 0.8249], ["Si", 0.2668, 0.8151, 0.752], ["O", 0.3307, 0.1411, 0.9653], ["Si", 0.6821, 0.3577, 0.9274], ["N", 0.843, 0.1811, 0.6273], ["Si", 0.2897, 0.1992, 0.8544], ["O", 0.1875, 0.3246, 0.6246], ["Si", 0.3028, 0.7118, 0.8039], ["Si", 0.3124, 0.987, 0.9526], ["N", 0.5968, 0.4688, 0.6855], ["Si", 0.4147, 0.6605, 0.9259], ["O", 0.8468, 0.0143, 0.6701], ["Si", 0.3547, 0.5864, 0.7525], ["O", 0.9849, 0.9854, 0.9643], ["N", 0.4958, 0.0922, 0.8173], ["Si", 0.0599, 0.2755, 0.7467], ["Si", 0.5298, 0.2981, 0.7038], ["N", 0.8658, 0.0669, 0.9154], ["O", 0.0969, 0.7757, 0.7595], ["Si", 0.8565, 0.9962, 0.7806], ["N", 0.3801, 0.6996, 0.633], ["Si", 0.4793, 0.1578, 0.6442], ["Si", 0.8207, 0.0287, 0.8295], ["Si", 0.1745, 0.912, 0.8939], ["O", 0.7485, 0.8653, 0.7593], ["Si", 0.9487, 0.5379, 0.8117], ["N", 0.6692, 0.3405, 0.7305], ["N", 0.1669, 0.5048, 0.8648], ["Si", 0.4951, 0.0766, 0.9044], ["Si", 0.4543, 0.4786, 0.7037], ["N", 0.8741, 0.9117, 0.812], ["Si", 0.6932, 0.4208, 0.7656], ["N", 0.8301, 0.1517, 0.964], ["O", 0.1296, 0.6211, 0.8073], ["N", 0.148, 0.8496, 0.9648], ["N", 0.4816, 0.3283, 0.8451], ["O", 0.4881, 0.0246, 0.8719], ["Si", 0.464, 0.6193, 0.6521], ["N", 0.7922, 0.6293, 0.6274], ["O", 0.2277, 0.0466, 0.8701], ["Si", 0.9375, 0.6278, 0.7565], ["O", 0.5355, 0.5147, 0.9654], ["Si", 0.0559, 0.3703, 0.8389], ["N", 0.8396, 0.2958, 0.6835], ["N", 0.6506, 0.9301, 0.8456], ["N", 0.4675, 0.0004, 0.6289], ["O", 0.2865, 0.8459, 0.6734], ["N", 0.386, 0.77, 0.8384], ["Si", 0.1831, 0.1776, 0.6372], ["Si", 0.3086, 0.9712, 0.6965], ["Si", 0.8239, 0.315, 0.6461], ["O", 0.8317, 0.7795, 0.7169], ["O", 0.7044, 0.8642, 0.965], ["N", 0.8743, 0.4738, 0.7775], ["N", 0.0152, 0.0369, 0.6251], ["Si", 0.6861, 0.8957, 0.684], ["O", 0.3833, 0.6352, 0.7867], ["Si", 0.8107, 0.7327, 0.8169], ["O", 0.1749, 0.7797, 0.8737], ["Si", 0.9575, 0.6506, 0.6402], ["O", 0.7342, 0.0059, 0.7127], ["N", 0.9091, 0.6909, 0.6723], ["Si", 0.1892, 0.4801, 0.9506], ["Si", 0.2781, 0.4565, 0.8827], ["N", 0.2594, 0.1786, 0.817], ["O", 0.1725, 0.3366, 0.9664], ["O", 0.7142, 0.8874, 0.6233], ["N", 0.1377, 0.9561, 0.7023], ["Si", 0.5344, 0.5015, 0.8479], ["O", 0.4482, 0.9762, 0.9668], ["N", 0.8325, 0.6964, 0.9607], ["Si", 0.9976, 0.8295, 0.9459], ["O", 0.7698, 0.0642, 0.7977], ["O", 0.2217, 0.4192, 0.7502], ["Si", 0.8595, 0.0333, 0.6356], ["N", 0.2722, 0.485, 0.9183], ["Si", 0.5145, 0.9862, 0.8402], ["Si", 0.8495, 0.0108, 0.9494], ["O", 0.1817, 0.1903, 0.6707], ["N", 0.0212, 0.8541, 0.9115], ["O", 0.5435, 0.2474, 0.9078], ["N", 0.7611, 0.6156, 0.7631], ["N", 0.4542, 0.1379, 0.6821], ["O", 0.6914, 0.5114, 0.9196], ["N", 0.3394, 0.6505, 0.96], ["Si", 0.7248, 0.6223, 0.6636], ["N", 0.6384, 0.7245, 0.6696]]}, "structure_after_r2scan": {"lattice_angstrom": [[9.228, 5.328, 0.0], [-9.228, 5.328, 0.0], [0.0, 0.0, 46.347]], "sites_fractional": [["Si", 0.994, 0.4954, 0.5935], ["Si", 0.153, 0.8236, 0.5919], ["Si", 0.0031, 0.0027, 0.5886], ["Si", 0.1686, 0.3329, 0.5902], ["Si", 0.3401, 0.6704, 0.5945], ["Si", 0.3345, 0.1651, 0.59], ["Si", 0.4972, 0.5031, 0.5923], ["Si", 0.6737, 0.8428, 0.5894], ["Si", 0.4933, 0.9973, 0.5918], ["Si", 0.6641, 0.3294, 0.5942], ["Si", 0.8167, 0.6577, 0.5916], ["Si", 0.8325, 0.1709, 0.5897], ["C", 0.1672, 0.6632, 0.5803], ["C", 0.3257, 0.9936, 0.5778], ["C", 0.1705, 0.1681, 0.5759], ["C", 0.3328, 0.503, 0.5786], ["C", 0.5007, 0.8352, 0.5786], ["C", 0.502, 0.3366, 0.5793], ["C", 0.6604, 0.6683, 0.5775], ["C", 0.8374, 0.0065, 0.5756], ["C", 0.6618, 0.165, 0.578], ["C", 0.8298, 0.4965, 0.5783], ["C", 0.991, 0.8281, 0.5777], ["C", 0.0015, 0.3358, 0.578], ["Si", 0.167, 0.6654, 0.5381], ["Si", 0.3313, 0.9982, 0.5371], ["Si", 0.1677, 0.1669, 0.5361], ["Si", 0.3335, 0.5013, 0.5374], ["Si", 0.4996, 0.8336, 0.5373], ["Si", 0.5014, 0.3346, 0.5376], ["Si", 0.6656, 0.6667, 0.5369], ["Si", 0.8341, 0.0015, 0.5359], ["Si", 0.6655, 0.1664, 0.5372], ["Si", 0.8324, 0.4986, 0.5375], ["Si", 0.9983, 0.832, 0.537], ["Si", 0.0005, 0.3346, 0.5371], ["C", 0.1667, 0.5, 0.5235], ["C", 0.3333, 0.8333, 0.5235], ["C", 0.1667, 1.0, 0.5235], ["C", 0.3333, 0.3333, 0.5235], ["C", 0.5, 0.6667, 0.5235], ["C", 0.5, 0.1667, 0.5235], ["C", 0.6667, 0.5, 0.5235], ["C", 0.8333, 0.8333, 0.5235], ["C", 0.6667, 1.0, 0.5235], ["C", 0.8333, 0.3333, 0.5235], ["C", 0.0, 0.6667, 0.5235], ["C", 0.0, 0.1667, 0.5235], ["Si", 0.1667, 0.5, 0.4826], ["Si", 0.3333, 0.8333, 0.4826], ["Si", 0.1667, 1.0, 0.4826], ["Si", 0.3333, 0.3333, 0.4826], ["Si", 0.5, 0.6667, 0.4826], ["Si", 0.5, 0.1667, 0.4826], ["Si", 0.6667, 0.5, 0.4826], ["Si", 0.8333, 0.8333, 0.4826], ["Si", 0.6667, 1.0, 0.4826], ["Si", 0.8333, 0.3333, 0.4826], ["Si", 0.0, 0.6667, 0.4826], ["Si", 0.0, 0.1667, 0.4826], ["C", 0.1667, 0.6667, 0.469], ["C", 0.3333, 0.0, 0.469], ["C", 0.1667, 0.1667, 0.469], ["C", 0.3333, 0.5, 0.469], ["C", 0.5, 0.8333, 0.469], ["C", 0.5, 0.3333, 0.469], ["C", 0.6667, 0.6667, 0.469], ["C", 0.8333, 0.0, 0.469], ["C", 0.6667, 0.1667, 0.469], ["C", 0.8333, 0.5, 0.469], ["C", 0.0, 0.8333, 0.469], ["C", 0.0, 0.3333, 0.469], ["Si", 0.1667, 0.6667, 0.4283], ["Si", 0.3333, 0.0, 0.4283], ["Si", 0.1667, 0.1667, 0.4283], ["Si", 0.3333, 0.5, 0.4283], ["Si", 0.5, 0.8333, 0.4283], ["Si", 0.5, 0.3333, 0.4283], ["Si", 0.6667, 0.6667, 0.4283], ["Si", 0.8333, 0.0, 0.4283], ["Si", 0.6667, 0.1667, 0.4283], ["Si", 0.8333, 0.5, 0.4283], ["Si", 0.0, 0.8333, 0.4283], ["Si", 0.0, 0.3333, 0.4283], ["C", 1.0, 0.5, 0.4148], ["C", 0.1667, 0.8333, 0.4148], ["C", 0.0, 0.0, 0.4148], ["C", 0.1667, 0.3333, 0.4148], ["C", 0.3333, 0.6667, 0.4148], ["C", 0.3333, 0.1667, 0.4148], ["C", 0.5, 0.5, 0.4148], ["C", 0.6667, 0.8333, 0.4148], ["C", 0.5, 1.0, 0.4148], ["C", 0.6667, 0.3333, 0.4148], ["C", 0.8333, 0.6667, 0.4148], ["C", 0.8333, 0.1667, 0.4148], ["Si", 1.0, 0.5, 0.374], ["Si", 0.1667, 0.8333, 0.374], ["Si", 0.0, 0.0, 0.374], ["Si", 0.1667, 0.3333, 0.374], ["Si", 0.3333, 0.6667, 0.374], ["Si", 0.3333, 0.1667, 0.374], ["Si", 0.5, 0.5, 0.374], ["Si", 0.6667, 0.8333, 0.374], ["Si", 0.5, 1.0, 0.374], ["Si", 0.6667, 0.3333, 0.374], ["Si", 0.8333, 0.6667, 0.374], ["Si", 0.8333, 0.1667, 0.374], ["C", 0.1667, 0.6667, 0.3604], ["C", 0.3333, 0.0, 0.3604], ["C", 0.1667, 0.1667, 0.3604], ["C", 0.3333, 0.5, 0.3604], ["C", 0.5, 0.8333, 0.3604], ["C", 0.5, 0.3333, 0.3604], ["C", 0.6667, 0.6667, 0.3604], ["C", 0.8333, 0.0, 0.3604], ["C", 0.6667, 0.1667, 0.3604], ["C", 0.8333, 0.5, 0.3604], ["C", 0.0, 0.8333, 0.3604], ["C", 0.0, 0.3333, 0.3604], ["H", 0.1667, 0.6667, 0.3373], ["H", 0.3333, 0.0, 0.3373], ["H", 0.1667, 0.1667, 0.3373], ["H", 0.3333, 0.5, 0.3373], ["H", 0.5, 0.8333, 0.3373], ["H", 0.5, 0.3333, 0.3373], ["H", 0.6667, 0.6667, 0.3373], ["H", 0.8333, 0.0, 0.3373], ["H", 0.6667, 0.1667, 0.3373], ["H", 0.8333, 0.5, 0.3373], ["H", 0.0, 0.8333, 0.3373], ["H", 0.0, 0.3333, 0.3373], ["Si", 0.0098, 0.4977, 0.9977], ["Si", 0.1613, 0.8311, 0.0017], ["Si", 0.9994, 0.9979, 0.0016], ["Si", 0.167, 0.3299, 0.0018], ["Si", 0.3415, 0.669, 0.9977], ["Si", 0.334, 0.1629, 0.0004], ["Si", 0.505, 0.5008, 0.0004], ["Si", 0.6743, 0.8394, 0.0001], ["Si", 0.4929, 0.996, 0.001], ["Si", 0.666, 0.3311, 0.9978], ["Si", 0.8316, 0.6686, 0.9986], ["Si", 0.8318, 0.1664, 0.9999], ["C", 0.1712, 0.6667, 0.0123], ["C", 0.3296, 0.9973, 0.0156], ["C", 0.1675, 0.1638, 0.0134], ["C", 0.3365, 0.5002, 0.0132], ["C", 0.504, 0.834, 0.0126], ["C", 0.5011, 0.332, 0.0129], ["C", 0.668, 0.6686, 0.0137], ["C", 0.8369, 0.003, 0.0147], ["C", 0.6634, 0.1657, 0.0127], ["C", 0.8373, 0.4999, 0.01], ["C", 0.9956, 0.8303, 0.0145], ["C", 0.0001, 0.3321, 0.014], ["Si", 0.1677, 0.6662, 0.0536], ["Si", 0.3326, 0.9996, 0.0551], ["Si", 0.1666, 0.1658, 0.0545], ["Si", 0.3342, 0.5007, 0.054], ["Si", 0.5003, 0.8327, 0.0539], ["Si", 0.5002, 0.3326, 0.0539], ["Si", 0.6672, 0.6673, 0.0542], ["Si", 0.834, 0.0006, 0.0547], ["Si", 0.6658, 0.1668, 0.0538], ["Si", 0.8344, 0.4999, 0.0529], ["Si", 0.9984, 0.8324, 0.0547], ["Si", 0.9995, 0.3333, 0.0543], ["C", 0.1667, 0.5, 0.0678], ["C", 0.3333, 0.8333, 0.0678], ["C", 0.1667, 1.0, 0.0678], ["C", 0.3333, 0.3333, 0.0678], ["C", 0.5, 0.6667, 0.0678], ["C", 0.5, 0.1667, 0.0678], ["C", 0.6667, 0.5, 0.0678], ["C", 0.8333, 0.8333, 0.0678], ["C", 0.6667, 1.0, 0.0678], ["C", 0.8333, 0.3333, 0.0678], ["C", 0.0, 0.6667, 0.0678], ["C", 0.0, 0.1667, 0.0678], ["Si", 0.1667, 0.5, 0.1087], ["Si", 0.3333, 0.8333, 0.1087], ["Si", 0.1667, 1.0, 0.1087], ["Si", 0.3333, 0.3333, 0.1087], ["Si", 0.5, 0.6667, 0.1087], ["Si", 0.5, 0.1667, 0.1087], ["Si", 0.6667, 0.5, 0.1087], ["Si", 0.8333, 0.8333, 0.1087], ["Si", 0.6667, 1.0, 0.1087], ["Si", 0.8333, 0.3333, 0.1087], ["Si", 0.0, 0.6667, 0.1087], ["Si", 0.0, 0.1667, 0.1087], ["C", 0.1667, 0.6667, 0.1223], ["C", 0.3333, 0.0, 0.1223], ["C", 0.1667, 0.1667, 0.1223], ["C", 0.3333, 0.5, 0.1223], ["C", 0.5, 0.8333, 0.1223], ["C", 0.5, 0.3333, 0.1223], ["C", 0.6667, 0.6667, 0.1223], ["C", 0.8333, 0.0, 0.1223], ["C", 0.6667, 0.1667, 0.1223], ["C", 0.8333, 0.5, 0.1223], ["C", 0.0, 0.8333, 0.1223], ["C", 0.0, 0.3333, 0.1223], ["Si", 0.1667, 0.6667, 0.163], ["Si", 0.3333, 0.0, 0.163], ["Si", 0.1667, 0.1667, 0.163], ["Si", 0.3333, 0.5, 0.163], ["Si", 0.5, 0.8333, 0.163], ["Si", 0.5, 0.3333, 0.163], ["Si", 0.6667, 0.6667, 0.163], ["Si", 0.8333, 0.0, 0.163], ["Si", 0.6667, 0.1667, 0.163], ["Si", 0.8333, 0.5, 0.163], ["Si", 0.0, 0.8333, 0.163], ["Si", 0.0, 0.3333, 0.163], ["C", 1.0, 0.5, 0.1764], ["C", 0.1667, 0.8333, 0.1764], ["C", 0.0, 0.0, 0.1764], ["C", 0.1667, 0.3333, 0.1764], ["C", 0.3333, 0.6667, 0.1764], ["C", 0.3333, 0.1667, 0.1764], ["C", 0.5, 0.5, 0.1764], ["C", 0.6667, 0.8333, 0.1764], ["C", 0.5, 1.0, 0.1764], ["C", 0.6667, 0.3333, 0.1764], ["C", 0.8333, 0.6667, 0.1764], ["C", 0.8333, 0.1667, 0.1764], ["Si", 1.0, 0.5, 0.2173], ["Si", 0.1667, 0.8333, 0.2173], ["Si", 0.0, 0.0, 0.2173], ["Si", 0.1667, 0.3333, 0.2173], ["Si", 0.3333, 0.6667, 0.2173], ["Si", 0.3333, 0.1667, 0.2173], ["Si", 0.5, 0.5, 0.2173], ["Si", 0.6667, 0.8333, 0.2173], ["Si", 0.5, 1.0, 0.2173], ["Si", 0.6667, 0.3333, 0.2173], ["Si", 0.8333, 0.6667, 0.2173], ["Si", 0.8333, 0.1667, 0.2173], ["C", 0.1667, 0.6667, 0.2309], ["C", 0.3333, 0.0, 0.2309], ["C", 0.1667, 0.1667, 0.2309], ["C", 0.3333, 0.5, 0.2309], ["C", 0.5, 0.8333, 0.2309], ["C", 0.5, 0.3333, 0.2309], ["C", 0.6667, 0.6667, 0.2309], ["C", 0.8333, 0.0, 0.2309], ["C", 0.6667, 0.1667, 0.2309], ["C", 0.8333, 0.5, 0.2309], ["C", 0.0, 0.8333, 0.2309], ["C", 0.0, 0.3333, 0.2309], ["H", 0.1667, 0.6667, 0.254], ["H", 0.3333, 0.0, 0.254], ["H", 0.1667, 0.1667, 0.254], ["H", 0.3333, 0.5, 0.254], ["H", 0.5, 0.8333, 0.254], ["H", 0.5, 0.3333, 0.254], ["H", 0.6667, 0.6667, 0.254], ["H", 0.8333, 0.0, 0.254], ["H", 0.6667, 0.1667, 0.254], ["H", 0.8333, 0.5, 0.254], ["H", 0.0, 0.8333, 0.254], ["H", 0.0, 0.3333, 0.254], ["N", 0.9575, 0.4828, 0.6317], ["Si", 0.5406, 0.7319, 0.8476], ["N", 0.3339, 0.1636, 0.6276], ["Si", 0.9721, 0.7548, 0.705], ["N", 0.3216, 0.9725, 0.917], ["N", 0.653, 0.2906, 0.6328], ["O", 0.5499, 0.3233, 0.7868], ["N", 0.948, 0.5821, 0.7207], ["Si", 0.787, 0.1584, 0.9274], ["O", 0.3374, 0.8375, 0.7838], ["O", 0.1717, 0.3755, 0.8135], ["O", 0.3476, 0.9325, 0.7293], ["Si", 0.2589, 0.6844, 0.8708], ["O", 0.6116, 0.0538, 0.9224], ["Si", 0.7034, 0.7002, 0.743], ["Si", 0.1174, 0.1999, 0.8092], ["N", 0.9171, 0.2865, 0.7343], ["O", 0.0479, 0.4899, 0.9626], ["N", 0.5101, 0.5954, 0.7341], ["O", 0.8122, 0.3212, 0.9188], ["N", 0.9855, 0.1691, 0.8382], ["N", 0.6393, 0.6515, 0.8317], ["O", 0.105, 0.7805, 0.6263], ["O", 0.5772, 0.6766, 0.9236], ["O", 0.2414, 0.2858, 0.8745], ["Si", 0.4535, 0.2087, 0.8132], ["N", 0.4494, 0.5616, 0.8676], ["Si", 0.4128, 0.8505, 0.6515], ["O", 0.3807, 0.7329, 0.8975], ["O", 0.5421, 0.891, 0.6745], ["N", 0.0282, 0.1401, 0.7755], ["Si", 0.8793, 0.1599, 0.7058], ["O", 0.6606, 0.326, 0.9624], ["O", 0.3675, 0.5135, 0.6797], ["O", 0.4947, 0.52, 0.6279], ["N", 0.0416, 0.1621, 0.7166], ["O", 0.2819, 0.668, 0.7397], ["Si", 0.8499, 0.3843, 0.7165], ["Si", 0.1775, 0.1361, 0.7041], ["N", 0.3652, 0.283, 0.7143], ["Si", 0.6628, 0.6075, 0.9423], ["O", 0.9226, 0.3889, 0.8319], ["N", 0.8944, 0.6349, 0.8247], ["Si", 0.2633, 0.8017, 0.7523], ["O", 0.331, 0.139, 0.9653], ["Si", 0.6801, 0.3517, 0.9274], ["N", 0.842, 0.1761, 0.6273], ["Si", 0.2888, 0.1904, 0.8549], ["O", 0.1868, 0.3198, 0.6251], ["Si", 0.3015, 0.6999, 0.8042], ["Si", 0.311, 0.9844, 0.9528], ["N", 0.5973, 0.4613, 0.6859], ["Si", 0.4137, 0.6547, 0.9261], ["O", 0.8452, 0.0122, 0.6705], ["Si", 0.3527, 0.5739, 0.753], ["O", 0.9833, 0.9818, 0.9642], ["N", 0.4914, 0.0786, 0.8176], ["Si", 0.0577, 0.2628, 0.7471], ["Si", 0.5304, 0.2894, 0.7041], ["N", 0.862, 0.0611, 0.9156], ["O", 0.0931, 0.7622, 0.7597], ["Si", 0.8568, 0.9832, 0.7813], ["N", 0.3809, 0.6945, 0.6333], ["Si", 0.478, 0.1518, 0.6444], ["Si", 0.819, 0.019, 0.8301], ["Si", 0.1728, 0.9035, 0.8941], ["O", 0.7489, 0.8512, 0.7603], ["Si", 0.9478, 0.5249, 0.8116], ["N", 0.6683, 0.3284, 0.7305], ["N", 0.1647, 0.4942, 0.8652], ["Si", 0.4929, 0.0703, 0.9045], ["Si", 0.4531, 0.4695, 0.7039], ["N", 0.8755, 0.9031, 0.8133], ["Si", 0.6903, 0.407, 0.7656], ["N", 0.8305, 0.1482, 0.9639], ["O", 0.1286, 0.6072, 0.8076], ["N", 0.1468, 0.8482, 0.965], ["N", 0.4798, 0.3162, 0.8458], ["O", 0.4876, 0.0164, 0.8723], ["Si", 0.4641, 0.6132, 0.6523], ["N", 0.7922, 0.6246, 0.6278], ["O", 0.2259, 0.0366, 0.87], ["Si", 0.9333, 0.6139, 0.7564], ["O", 0.5359, 0.5099, 0.9656], ["Si", 0.0551, 0.3602, 0.8392], ["N", 0.839, 0.2865, 0.6835], ["N", 0.6484, 0.9198, 0.846], ["N", 0.4659, 0.9945, 0.629], ["O", 0.2861, 0.8379, 0.6735], ["N", 0.3837, 0.7586, 0.8389], ["Si", 0.1825, 0.1729, 0.6376], ["Si", 0.3081, 0.9622, 0.6968], ["Si", 0.8233, 0.3089, 0.6462], ["O", 0.8327, 0.7697, 0.7173], ["O", 0.7035, 0.8609, 0.9651], ["N", 0.8713, 0.4607, 0.7777], ["N", 0.0146, 0.0333, 0.6254], ["Si", 0.6849, 0.8884, 0.6844], ["O", 0.3826, 0.6233, 0.7872], ["Si", 0.8161, 0.7272, 0.8202], ["O", 0.1736, 0.7703, 0.8744], ["Si", 0.957, 0.6447, 0.6404], ["O", 0.7336, 0.9953, 0.7133], ["N", 0.9095, 0.6833, 0.6726], ["Si", 0.1882, 0.4761, 0.9506], ["Si", 0.2756, 0.4459, 0.8832], ["N", 0.258, 0.1684, 0.8176], ["O", 0.1714, 0.3334, 0.9666], ["O", 0.7151, 0.8829, 0.6237], ["N", 0.1376, 0.9465, 0.7028], ["Si", 0.5338, 0.4899, 0.8489], ["O", 0.4457, 0.9722, 0.967], ["N", 0.8313, 0.6929, 0.9608], ["Si", 0.9964, 0.8249, 0.9461], ["O", 0.769, 0.0513, 0.7979], ["O", 0.2205, 0.4061, 0.7506], ["Si", 0.8593, 0.0297, 0.6358], ["N", 0.2711, 0.4791, 0.9186], ["Si", 0.5118, 0.9742, 0.8406], ["Si", 0.8475, 0.0061, 0.9495], ["O", 0.1789, 0.1815, 0.6711], ["N", 0.0195, 0.8479, 0.9116], ["O", 0.541, 0.2412, 0.908], ["N", 0.7569, 0.5979, 0.7619], ["N", 0.4539, 0.1293, 0.6823], ["O", 0.6902, 0.5055, 0.9198], ["N", 0.339, 0.6457, 0.9601], ["Si", 0.7252, 0.6157, 0.6641], ["N", 0.6387, 0.718, 0.6701]]}, "definitions": "The barrier for holes is the channel's valence edge less the insulator's, and that for electrons is the insulator's conduction edge less the channel's. By our own rule, the glass's valence edge passes over one filled level for every 20 anions, which in oxides usually puts it 0.2 to 0.7 eV under the highest, and with nitrogen can put it further. Its conduction edge passes over up to as many empty levels that are spread over fewer than ten atoms.", "run_times": ["r²SCAN and HSE06 on the channel's crystal (8 atoms): 8 s on 16 vCPUs (Intel Xeon).", "melt, quench and vibrations of the glass with PET-MAD, 6 runs (125 atoms): 1,807 to 3,124 s each on 4 vCPUs (AMD EPYC).", "r²SCAN relaxation of the glass in the DFT code, 5 runs (125 atoms): 89 to 434 s each on 16 vCPUs (AMD EPYC).", "levels of the glass in the DFT code, once with HSE06 and twice with dielectric-dependent PBE0, 5 runs (125 atoms): 281 to 481 s each on 16 vCPUs (AMD EPYC, Intel Xeon).", "r²SCAN relaxation of the glass in the DFT code, with no result: 279 s on 16 vCPUs (AMD EPYC).", "melt and quench of the insulator on the channel with PET-MAD, 10 runs (297 atoms): 744 to 2,793 s each on 16 vCPUs (AMD EPYC, Intel Xeon).", "r²SCAN relaxation of the stack in the DFT code, 10 runs (393 atoms): 163 to 406 s each on 16 vCPUs (AMD EPYC, Intel Xeon)."]}